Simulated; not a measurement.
{"formula": "TiTa3Nb3", "space_group": "P2_1/m", "property": "optical response and colour of a metal", "method": {"name": "r²SCAN", "program": "dft", "known_error": "In our tests on 21 metals, its reflectance near 633 nm missed the measured one by 4 percentage points in the median, but by 19 to 28 in copper, TiN and AuAl₂, and in an earlier test by 38 in VN."}, "notes": ["The spectrum is that of independent particles, without local fields or spin–orbit coupling. The free electrons' damping isn't calculated, but taken as 0.1 eV. The transitions between bands are smeared by 0.1 eV, and their lifetimes, which would smooth peaks and dips, are left out.", "A reflectance is a flat surface's at normal incidence, and the colour is that of its mirror reflection in daylight. They and ε are means over polarisations. The film is free-standing and has that mean ε, and the sunlight is AM1.5G. The sphere is far smaller than the wavelength, and a value for a range is a mean over photon energy. The dip is the lowest clear local minimum from 390 to 750 nm, and its place is only rough.", "The lowest plasmon is taken as the first energy at which ε₁ rises through zero with an ε₂ under 2, or under 5 if that zero is sharp. The strongest peak of energy loss can lie far higher. Over 8 eV ε₁ often grazes zero, so the plasmon can be many eV wide, and another zero could have counted. Its energy hasn't been tested against measurement."], "structure": {"cell": {"a": 7.189, "b": 4.657, "c": 8.065, "beta": 111.96}, "sites": [["Ti", "2e", 0.2166, 0.25, 0.3217], ["Ta", "2e", 0.3611, 0.25, 0.0346], ["Ta", "2e", 0.5003, 0.25, 0.7447], ["Ta", "2e", 0.7845, 0.25, 0.1794], ["Nb", "2e", 0.0664, 0.25, 0.6099], ["Nb", "2e", 0.6414, 0.25, 0.4614], ["Nb", "2e", 0.931, 0.25, 0.8998]], "relaxed_in": "r²SCAN", "starting_structure": "a calculated one from the Alexandria database"}, "values": {"unscreened_plasma_energy_of_free_electrons_eV": 5.06, "least_unscreened_plasma_energy_over_polarisations_eV": 4.69, "polarisation_of_plasmon_and_onset": "in the direction in which the crystal conducts best", "lowest_plasmon_eV": 13.86, "interband_onset_eV": null, "reflectance_percent": {"450 nm": 49, "550 nm": 46, "633 nm": 52, "650 nm": 57}, "permittivity_at_633_nm": {"ε1": -3.8, "ε2": 10}, "dip_in_reflectance": {"wavelength_nm": 560, "reflectance_percent": 45}, "interband_ε2": {"0.5 eV": 134, "0.75 eV": 44, "1 eV": 22, "1.25 eV": 16, "1.5 eV": 13, "2 eV": 10, "3 eV": 17, "5 eV": 19}, "plasmonic_quality_−ε1/ε2_at_633_nm": 0.37, "colour_CIELAB": {"L*": 74, "a*": 4, "b*": -2, "C*": 5}, "sunlight_absorbed_by_an_opaque_piece_percent": 31, "daylight_through_a_10_nm_film_percent": 33, "width_of_hyperbolic_range_eV": 0.0, "absorption_of_a_small_sphere_in_water_um2_per_um3": {"400 to 700 nm": 17, "700 to 1350 nm": 3.6}, "mean_interband_ε2_from_800_to_2500_nm": 35}, "ground_state": {"method": "r²SCAN", "program": "dft", "energy_above_hull_meV_per_atom": 29, "magnetic_order": "none"}, "notes_on_the_results": {"notes": ["The free electrons' plasma energy is 5.06 eV (5.4 along a, 5.0 perpendicular to the ab plane and 4.7 along b). The plasmon is given for light polarised in the direction in which the crystal conducts best. That polarisation's ε₁ first rises through zero at 2.13 eV, but with an ε₂ of 12 that is too damped to count as a plasmon. The lowest zero that is sharp, or has little loss, is the plasmon at 13.86 eV.", "Up to 8 eV, the mean ε₂ of the transitions between bands has a local peak of 19 at 5.0 eV. For light polarised in the direction in which the crystal conducts best, the ε₂ of the transitions between bands is already over 1 at 0.3 eV, the lowest energy that is looked at, so no onset is given. A clear window, in which it stays under 1 just above the plasmon, is looked for only where the plasmon lies under 5 eV.", "At 633 nm, depending on the polarisation, the reflectance runs from 51 to 54%, a contrast of 3 points.", "Between 0.5 and 5 eV, a small sphere of it in water absorbs with its most prominent peak at 1.96 eV, where its cross-section for each volume is 20 μm² per μm³ and ε is −4.6 + 9.9i for the polarisation that absorbs most. By 5 eV that cross-section has risen further, to 28. The sphere's plasmon needs ε₁ near −3.5 and a small ε₂.", "From 4.63 eV to 4.75 eV, ε₁ is negative for one polarisation and positive for another. But to count as hyperbolic it has to be larger in size than ε₂ in both, and no such range is 0.05 eV wide. Within that stretch it comes nearest at 4.68 eV, where ε is −0.77 + 19i nearly perpendicular to the bc plane and 0.67 + 18i at 5° from c."]}, "run_times": {"this_property": ["r²SCAN single point with independent-particle optics (14 atoms, 240 k-points, 120-point k-mesh for the optics, 237 bands, k·p interpolation between the k-points): 61 s on 16 vCPUs (AMD EPYC)."]}}